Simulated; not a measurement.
{"formula": "MnNiCuIn", "space_group": "F-43m", "property": "relaxed structure and formation energy", "method": {"name": "r²SCAN", "program": "dft", "known_error": "On magnetic metals in our tests, it missed measured formation enthalpies by 0.08 eV per atom and volumes by 2% on average. Its competing phases and elements may have used any of our builds. Put on one zero, their energies agreed within 0.13 meV per atom in nine of ten, but about one magnetic run in fifty ended in another state."}, "notes": ["A learned potential took the relaxation's first steps, and DFT finished it. No distortion of lower symmetry was looked for, except any that an order of spins or orbitals brings, so the crystal may be unstable against one.", "The hull is built from a list of measured and predicted phases of these elements, in the same method. Most of those were relaxed by a learned potential and then loosely by DFT, which in a few left the potential's cell as it was.", "In our tests the cohesive energies of 22 transition metals missed by 0.4 eV per atom on average, and a compound carries its elements' errors in proportion.", "The states at the Fermi level are averaged over about 0.1 eV.", "Our list of phases has no other structure of this formula, so none was compared.", "r²SCAN can give a metal moments that are too large, or that the real one lacks, and can choose the wrong order."], "structure": {"cell": {"a": 6.093}, "sites": [["Mn", "4a", 0, 0, 0], ["Ni", "4c", 0.25, 0.25, 0.25], ["Cu", "4d", 0.75, 0.75, 0.75], ["In", "4b", 0.5, 0.5, 0.5]], "relaxed_in": "r²SCAN", "before_relaxation": {"source": "a calculated one from the Open Quantum Materials Database", "space_group": "F-43m", "cell": {"a": 6.088}, "sites": [["Mn", "4a", 0, 0, 0], ["Ni", "4c", 0.25, 0.25, 0.25], ["Cu", "4d", 0.75, 0.75, 0.75], ["In", "4b", 0.5, 0.5, 0.5]]}}, "values": {"formation_energy_eV_per_atom": -0.122, "energy_above_hull_meV_per_atom": 55, "cohesive_energy_eV_per_atom": 3.67, "band_gap_eV": 0.0, "states_at_fermi_level_per_eV_per_atom": 0.43, "unenhanced_sommerfeld_coefficient_mJ_per_K2_per_mol_of_atoms": 1.01, "density_g_per_cm3": 8.57, "volume_Å3_per_atom": 14.14, "magnetic_order": "ferromagnetic", "kind_of_order_is_decided_in_this_method": true, "net_moment_μB_per_formula_unit": 4.25, "dimensions_of_bonding": 3, "is_polar": false, "nearest_neighbours_Å": {"Mn–Cu": 2.64, "Mn–Ni": 2.64, "Ni–In": 2.64}, "neighbours": {"Mn": "4 Ni at 2.64 Å, 4 Cu at 2.64 Å and 6 In at 3.05 Å", "Ni": "4 In at 2.64 Å, 4 Mn at 2.64 Å and 6 Cu at 3.05 Å", "Cu": "4 Mn at 2.64 Å, 4 In at 2.64 Å and 6 Ni at 3.05 Å", "In": "4 Ni at 2.64 Å, 4 Cu at 2.64 Å and 6 Mn at 3.05 Å"}, "lowest_mixture_of_other_formulas": [{"formula": "MnNi", "space_group": "Pm-3m", "share_of_atoms": 0.409, "formation_energy_eV_per_atom": -0.292, "structure_is_from": "the Materials Project"}, {"formula": "MnCu4In", "space_group": "P6_3mc", "share_of_atoms": 0.273, "formation_energy_eV_per_atom": -0.062, "structure_is_from": "the Materials Project"}, {"formula": "CuIn2", "space_group": "Fm-3m", "share_of_atoms": 0.204, "formation_energy_eV_per_atom": -0.078, "structure_is_by_analogy": true}, {"formula": "Ni2In3", "space_group": "P-3m1", "share_of_atoms": 0.114, "formation_energy_eV_per_atom": -0.223, "structure_is_from": "the Materials Project"}], "energy_above_that_mixture_meV_per_atom": 55}, "notes_on_the_results": {"notes": ["The formation energy is relative to antiferromagnetic δ-Mn (lower in r²SCAN than its usual form), ferromagnetic fcc Ni, fcc Cu and tetragonal In."]}, "run_times": {"relaxation_and_ground_state": ["The learned potential PET-OMat, first guess at the structure, which DFT may not use (4 atoms): 11 s on 4 vCPUs (AMD EPYC).", "r²SCAN single point, 6 runs (spin-polarised): from 6 s (4 atoms, 6×6×6 k-mesh) to 26 s (8 atoms, 512 k-points, light settings) on 4 vCPUs (AMD EPYC), summing to 76 s.", "r²SCAN single point, 3 runs (spin-polarised): from 11 s (8 atoms, 864 k-points) to 18 s (16 atoms, 256 k-points, light settings) on 16 vCPUs (AMD EPYC), summing to 45 s.", "r²SCAN relaxation (4 atoms, 9×9×9 k-mesh, spin-polarised, 4 steps): 11 s on 4 vCPUs (AMD EPYC).", "r²SCAN relaxation, 2 runs (spin-polarised): 12 s (8 atoms, 392 k-points, 5 steps) and 14 s (4 atoms, 16×16×16 k-mesh, 4 steps) on 16 vCPUs (AMD EPYC).", "r²SCAN single point with band energies (4 atoms, 16×16×16 k-mesh, bands at 132 k-points, spin-polarised): 27 s on 4 vCPUs (AMD EPYC).", "Together these used 27 vCPU-minutes."]}}